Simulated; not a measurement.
{"formula": "Ca3Si2P4", "space_group": "P2_1/c", "property": "surface energy and band edges", "of": {"face": "(0 1 0)", "termination": "Ca2P, with P at 0.13 Å beneath it as cut"}, "method": {"name": "r²SCAN on a slab, with HSE06 for the band edges that are marked so", "program": "dft", "known_error": "In our tests on ten faces, ionisation energies were on average 0.4 eV off in HSE06 and 0.8 in r²SCAN, and up to 1.1 and 1.7 too low (MgO), and seven faces' affinities 0.3 and 0.4 eV off on average, and up to 0.9 and 1.2; the surface energy is untested."}, "notes": ["The cut breaks 17.5 Ca–P (2.90 to 2.94 Å) bonds per nm², for the two new faces together.", "The slab is bare and stoichiometric. A learned potential (PET-OMat) chose its cut and starting positions, from which r²SCAN relaxed it, with its middle held. A reconstruction may have been missed.", "The remaining notes are on the crystal's structure and ground state.", "The gap in r²SCAN is typically 20 to 30% too narrow, by our tests."], "structure": {"cell": {"a": 7.092, "b": 17.241, "c": 6.931, "beta": 111.77}, "sites": [["Ca", "4e", 0.2168, 0.1837, 0.012], ["Ca", "4e", 0.256, 0.0623, 0.5117], ["Ca", "4e", 0.2613, 0.5581, 0.5046], ["Si", "4e", 0.212, 0.6282, 0.0287], ["Si", "4e", 0.316, 0.7416, 0.9145], ["P", "4e", 0.0102, 0.5615, 0.7563], ["P", "4e", 0.0453, 0.686, 0.2216], ["P", "4e", 0.4927, 0.5681, 0.2389], ["P", "4e", 0.4992, 0.6994, 0.7234]], "relaxed_in": "r²SCAN", "starting_structure": "a calculated one from the Materials Project", "slab": {"atoms": 72, "thickness_A": 34.5, "surface_cell": {"a": 6.93, "b": 7.09, "gamma": 111.8}}}, "values": {"surface_energy_J_per_m2": 0.96, "ionisation_energy_eV": 4.42, "electron_affinity_eV": 3.27, "ionisation_energy_hse06_eV": 4.65, "electron_affinity_hse06_eV": 3.12, "gap_at_face_eV": 1.14, "tensile_surface_stress_averaged_over_directions_N_per_m": 0.8, "outer_atoms_move_out_from_slab_middle_A": {"Ca": {"least": -0.3, "greatest": -0.2}, "P": 0.08}}, "ground_state": {"method": "r²SCAN", "program": "dft", "energy_above_hull_meV_per_atom": 0, "magnetic_order": "none"}, "run_times": {"this_property": ["The learned potential PET-OMat, first guess at the structure, which DFT may not use (36 atoms): 8 s on 4 vCPUs (Intel Xeon).", "The learned potential PET-OMat, screening and relaxations of candidate slabs, 4 runs: from 59 s (at most 128 atoms, 1 face) to 6.6 min (at most 128 atoms, 13 faces) on 16 vCPUs, summing to 13 min.", "r²SCAN relaxation in a fixed cell (72 atoms, 3 k-points, cell with vacuum, 5 steps): 29 s on 16 vCPUs (AMD EPYC).", "r²SCAN single point (72 atoms, 6 k-points, cell with vacuum): 21 s on 16 vCPUs (AMD EPYC).", "r²SCAN single point (36 atoms, 30 k-points): 37 s on 4 vCPUs (Intel Xeon 6975P-C).", "r²SCAN relaxation in a fixed cell, 5 runs (cell with vacuum): from 25 s (36 atoms, 9 k-points, 4 steps) to 66 s (108 atoms, 8 k-points, 6 steps) on 16 vCPUs, summing to 4.1 min.", "r²SCAN single point, 8 runs: from 15 s (36 atoms, 60 k-points) to 2.4 min (108 atoms, 10 k-points, cell with vacuum) on 16 vCPUs, summing to 7.3 min.", "r²SCAN single point, 2 runs (36 atoms): 27 s (4 k-points, cell with vacuum) and 38 s (18 k-points) on 4 vCPUs (Intel Xeon).", "r²SCAN single point with band energies, 4 runs: from 8 s (36 atoms, 20 k-points, bands at 1 k-point) to 3.9 min (108 atoms, 6 k-points, bands at 17 k-points, cell with vacuum) on 16 vCPUs, summing to 6.2 min.", "r²SCAN single point with band energies (36 atoms, 10 k-points, bands at 1 k-point): 29 s on 4 vCPUs (Intel Xeon).", "HSE06 single point (36 atoms, 12 k-points): 22 s on 32 vCPUs (AMD EPYC).", "HSE06 single point, 3 runs (cell with vacuum): from 46 s (36 atoms, 4 k-points) to 5.2 min (72 atoms, 3 k-points) on 16 vCPUs (Intel Xeon), summing to 9.0 min.", "Together these used 11 vCPU-hours.", "These runs were for 3 cuts of its faces together."]}}